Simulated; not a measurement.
{"material": "HfAu3", "structure_type": "space group Pmmn", "space_group": "Pmmn (59)", "method": "Plane-wave PAW DFT, on a perfect, fully ordered crystal. r²SCAN, PBEsol and RPBE each relaxed it at 0 K within its space group, and searched its primitive cell for a lower electronic or magnetic state. Each keeps its own lattice. The main method is r²SCAN, whose lattice and moments any further method takes, with no such search. Spin–orbit coupling is left out unless it's named. The linearised Boltzmann equation was solved with harmonic phonons and their couplings from density-functional perturbation theory. It leaves out thermal expansion, anharmonicity, defects, and scattering by other electrons or by spins. A mean resistivity is that of the mean conductivity. A mean free path is the Fermi surface's ρλ over the resistivity, unless it's weighted by the current.", "lab_check": "This method missed its lab check. At room temperature the main method differed from the measured phonon-limited resistivities of 10 compounds by a factor of 1.6 on average (7 too low). Studies of one compound can differ by 70%. It differed from 16 less certain values, most of which include defects' resistance, by a factor of 1.9 on average (15 too low).", "conventional_cell_by_method": {"r²SCAN": {"a_A": 4.8232, "b_A": 6.0609, "c_A": 4.9156}, "PBEsol": {"a_A": 4.7871, "b_A": 5.9988, "c_A": 4.8912}, "RPBE": {"a_A": 4.8967, "b_A": 6.1608, "c_A": 4.9935}}, "primitive_cell_in_r²SCAN": {"vectors_A": [[4.8232, 0.0, 0.0], [0.0, 6.0609, 0.0], [0.0, 0.0, 4.9156]], "fractional_sites": [["Hf", 0.0, 0.0, 0.1604], ["Hf", 0.5, 0.5, 0.8396], ["Au", 0.0, 0.5, 0.1559], ["Au", 0.5, 0.0, 0.8441], ["Au", 0.0, 0.2519, 0.6636], ["Au", 0.0, 0.7481, 0.6636], ["Au", 0.5, 0.7519, 0.3364], ["Au", 0.5, 0.2481, 0.3364]]}, "by_method": {"r²SCAN": {"resistivity_uohm_cm": {"295 K": {"along a": 21.7, "along b": 14.4, "along c": 34.3, "mean": 20.8}, "373 K": {"along a": 27.7, "along b": 18.3, "along c": 43.3, "mean": 26.4}, "673 K": {"along a": 50.5, "along b": 33.2, "along c": 76.4, "mean": 47.6}}, "at_295_K": {"mean_free_path_nm": {"along a": 7.47, "along b": 6.53, "along c": 6.45}, "current_weighted_mean_free_path_nm": {"along a": 7.92, "along b": 7.31, "along c": 6.88}}, "on_the_0_K_Fermi_surface": {"electron_phonon_coupling": 0.387, "transport_coupling": {"along a": 0.39, "along b": 0.433, "along c": 0.414}, "log_mean_phonon_meV": 9.09, "squared_plasma_energy_eV2": {"along a": 20.9, "along b": 34.2, "along c": 13.7}}}, "PBEsol": {"resistivity_uohm_cm": {"295 K": {"along a": 19.9, "along b": 13.3, "along c": 32.8, "mean": 19.2}, "373 K": {"along a": 25.6, "along b": 16.9, "along c": 41.6, "mean": 24.5}, "673 K": {"along a": 47.0, "along b": 30.9, "along c": 73.7, "mean": 44.6}}, "at_295_K": {"mean_free_path_nm": {"along a": 8.26, "along b": 7.05, "along c": 6.99}, "current_weighted_mean_free_path_nm": {"along a": 8.8, "along b": 7.86, "along c": 7.48}}, "on_the_0_K_Fermi_surface": {"electron_phonon_coupling": 0.335, "transport_coupling": {"along a": 0.337, "along b": 0.376, "along c": 0.361}, "log_mean_phonon_meV": 9.52, "squared_plasma_energy_eV2": {"along a": 19.9, "along b": 32.7, "along c": 12.6}}}, "RPBE": {"resistivity_uohm_cm": {"295 K": {"along a": 24.3, "along b": 15.7, "along c": 36.3, "mean": 22.7}, "373 K": {"along a": 31.1, "along b": 20.0, "along c": 45.9, "mean": 28.9}, "673 K": {"along a": 56.7, "along b": 36.3, "along c": 81.2, "mean": 52.2}}, "at_295_K": {"mean_free_path_nm": {"along a": 6.86, "along b": 6.15, "along c": 6.07}, "current_weighted_mean_free_path_nm": {"along a": 7.24, "along b": 6.85, "along c": 6.46}}, "on_the_0_K_Fermi_surface": {"electron_phonon_coupling": 0.381, "transport_coupling": {"along a": 0.384, "along b": 0.422, "along c": 0.4}, "log_mean_phonon_meV": 8.56, "squared_plasma_energy_eV2": {"along a": 18.6, "along b": 31.0, "along c": 12.7}}}, "r²SCAN with spin–orbit coupling": {"resistivity_uohm_cm": {"295 K": {"along a": 24.2, "along b": 16.9, "along c": 38.8, "mean": 23.8}, "373 K": {"along a": 30.9, "along b": 21.5, "along c": 49.1, "mean": 30.2}, "673 K": {"along a": 56.5, "along b": 39.1, "along c": 86.5, "mean": 54.7}}, "at_295_K": {"mean_free_path_nm": {"along a": 7.01, "along b": 5.95, "along c": 6.1}, "current_weighted_mean_free_path_nm": {"along a": 7.5, "along b": 6.61, "along c": 6.54}}, "on_the_0_K_Fermi_surface": {"electron_phonon_coupling": 0.406, "transport_coupling": {"along a": 0.405, "along b": 0.452, "along c": 0.434}, "log_mean_phonon_meV": 8.83, "squared_plasma_energy_eV2": {"along a": 19.6, "along b": 30.7, "along c": 12.7}}}}, "mean_resistivity_at_295_K": {"range_across_methods_as_percent_of_their_mean": 21.0, "over_copper's_in_the_same_functional": {"r²SCAN": 12.5, "PBEsol": 11.9, "RPBE": 12.2, "r²SCAN with spin–orbit coupling": 14.3}}, "convergence_in_r²SCAN_at_295_K": {"meshes": {"electrons": [12, 9, 12], "phonons": [3, 3, 3], "scattering": [12, 12, 12]}, "compared_with": "only a scattering mesh of half the divisions", "largest_change_of_the_resistivity_along_an_axis_percent": 0.9}, "run_times": ["r²SCAN relaxation of the crystal, with a search for lower electronic states, in the DFT code (8 atoms): 253 s on 32 vCPUs (Intel Xeon).", "PBEsol relaxation of the crystal, with a search for lower electronic states, in the DFT code (8 atoms): 102 s on 32 vCPUs (Intel Xeon).", "RPBE relaxation of the crystal, with a search for lower electronic states, in the DFT code (8 atoms): 88 s on 32 vCPUs (AMD EPYC).", "r²SCAN phonons and phonon-limited resistivity, in the DFT code (8 atoms): 126 s on one H100.", "PBEsol phonons and phonon-limited resistivity, in the DFT code, 2 runs (8 atoms): 1,485 to 1,987 s each on 32 vCPUs (Intel Xeon).", "RPBE phonons and phonon-limited resistivity, in the DFT code, 2 runs (8 atoms): 1,445 to 1,466 s each on 32 vCPUs (Intel Xeon).", "r²SCAN with spin–orbit coupling phonons and phonon-limited resistivity, in the DFT code, 2 runs (8 atoms): 18,850 to 28,805 s each on 32 vCPUs (Intel Xeon).", "r²SCAN phonons and phonon-limited resistivity, in the DFT code (8 atoms): 1,958 s on 32 vCPUs (AMD EPYC)."]}